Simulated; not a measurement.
{"material": "amorphous Si₆Se₉₄", "nominal_atomic_percent": {"Se": 94.0, "Si": 6.0}, "how_its_cells_were_made": "A learned potential (a NEP) cooled 6 melts of about 100 atoms (starting temperature 1200 K) at 0.7 K/ps, under 0.3 GPa, and another, PET-MAD, annealed them. VASP, in r²SCAN+rVV10 without spin, then relaxed each glass's atoms and volume at 0 K. The melts were cooled under a load, which was chosen to bring six trial glasses near their measured densities. So fast a quench leaves more disorder than a real glass has, and the composition may really crystallise or unmix.", "cells": 6, "density": {"method": "The volume that VASP's r²SCAN+rVV10 gave after the learned potential's quench.", "known_error": "It was about 4% under the measured density in 32 chalcogenide glasses and films.", "g_per_cm3": 4.06}, "thermal_conductivity": {"method": "Calculated by the harmonic theory of Allen and Feldman, in r²SCAN+rVV10 without spin, by our plane-wave PAW DFT code. That relaxed each cell's atoms again at its volume, to 0.003 eV/Å, and found its force constants by perturbation theory, at 300 eV and Γ. They were interpolated to 4×4×4 wavevectors, with the long-ranged forces of the Born charges. Those forces are left out in cell 4, where the filled and empty levels at that k-point, which may be a defect's, lie within 0.5 eV, and the levels there are smeared by 0.05 eV. A mode's diffusivity sums its couplings to the others by the heat flux, and we gave that sum's delta function a Gaussian's standard deviation of 0.35 to 0.37 meV, which is four spacings of the lower half of the modes. The modes have Bose–Einstein statistics, and the structure is frozen at every temperature. Anharmonicity, the long free paths of sound waves, any electrons' heat and a film's interfaces are left out.", "known_error": "It usually reads low, and it failed its check on changes. For about 35 chalcogenide glasses and films at room temperature, it gave a median of about 0.75 of the measured value, and 0.6 to 1.15 for eight in ten. Most bulk selenides read about 0.7, as did Ge₂Sb₂Te₅, the best-measured film, while one laboratory's films and two Te-rich glasses mostly read high. It followed the changes among bulk Ge–Ga–Se glasses, but among like tellurides it did worse than assuming none. Other temperatures are unchecked, and many such glasses soften or crystallise below 600 K.", "numerical_tests": "In tests on about ten chalcogenide cells, another k-point moved the value at 300 K by up to 4%, and the recommended 500 eV by about 1% at most. Leaving out the Born charges' forces lowered it by 2 to 6%. VASP's force constants, with our own sum, gave 7% more in one cell. Twice the atoms moved GeSe₂'s by −1 ± 3%.", "cautions": ["Some of these results are doubtful; see the notes after them."], "at_300_k_w_per_m_k": 0.134, "its_standard_error_over_the_cells": 0.002, "by_cell_at_300_k_w_per_m_k": {"1": 0.134, "2": 0.129, "3": 0.129, "4": 0.131, "5": 0.136, "6": 0.144}, "thermal_diffusivity_at_300_k_mm2_per_s": 0.106, "by_temperature_w_per_m_k": {"100 K": 0.124, "150 K": 0.13, "200 K": 0.132, "250 K": 0.133, "300 K": 0.134, "400 K": 0.135, "500 K": 0.135, "600 K": 0.135}, "notes_on_the_results": {"cautions": ["In cells 2 and 4, some interpolated modes away from Γ are imaginary, and are left out."]}}, "minimum_thermal_conductivity": {"method": "Cahill and Pohl's formula, for comparison, with the speeds of sound from Voigt's averages of VASP's r²SCAN+rVV10 elastic constants. For those a learned potential proposed how the ions follow a strain.", "known_error": "It reads high. For about 35 chalcogenides, the value at 300 K was a median 1.3 times the measured one, and 1.1 to 2.1 for eight in ten. Such cells' Young's moduli average about 14% under the measured ones, so the speeds are probably a little low.", "longitudinal_and_transverse_speeds_km_per_s": [2.0, 1.08], "at_300_k_w_per_m_k": 0.23, "at_high_temperature_w_per_m_k": 0.23}, "thermodynamics": {"method": "Our harmonic sums over the same r²SCAN+rVV10 modes of our DFT code, at constant volume.", "known_error": "They weren't checked against measurements. They leave out anharmonicity, expansion, the glass transition and the configurational entropy.", "heat_capacity_j_per_g_k": {"100 K": 0.23, "150 K": 0.27, "200 K": 0.291, "250 K": 0.303, "300 K": 0.31, "400 K": 0.318, "500 K": 0.321, "600 K": 0.324}, "vibrational_entropy_at_300_k_j_per_k_and_mole_of_atoms": 43.4, "zero_point_energy_mev_per_atom": 26.7}, "vibrations": {"method": "Our sums over the same harmonic r²SCAN+rVV10 modes and Allen–Feldman diffusivities of our DFT code, with the cells pooled. A participation ratio is 1 where all atoms share a mode's energy equally.", "known_error": "They weren't checked against measurements. In four cells of various glasses, VASP's wavenumbers agreed within about 5 cm⁻¹ (root mean square). So small a cell describes the lowest band poorly, and overstates a localised mode's participation ratio.", "columns": ["per cent of the modes", "their mean diffusivity in mm²/s", "per cent of the conductivity at 300 K", "their mean participation ratio at Γ", "per cent of the infrared intensity at Γ, by the Born charges of cells 1, 2, 3, 5 and 6"], "by_wavenumber_per_cm": {"0 to 50": [22.3, 0.249, 55.2, 0.47, 1.8], "50 to 100": [24.1, 0.131, 31.2, 0.42, 5.0], "100 to 150": [17.3, 0.058, 9.7, 0.28, 5.2], "150 to 200": [2.3, 0.005, 0.1, 0.06, 2.8], "200 to 250": [14.9, 0.017, 2.3, 0.12, 12.3], "250 to 300": [12.9, 0.01, 1.1, 0.09, 7.0], "300 to 350": [0.7, 0.001, 0.0, 0.03, 0.6], "350 to 400": [1.5, 0.01, 0.1, 0.03, 22.7], "400 to 450": [2.4, 0.013, 0.2, 0.03, 33.7], "450 to 500": [1.6, 0.003, 0.0, 0.03, 8.8]}}, "dielectric_response": {"method": "Perturbation theory in r²SCAN+rVV10 by our DFT code, on one shifted k-point, with the ions' part from the harmonic modes at Γ. One soft mode can dominate that part in a cell, so these are medians over cells 1, 2, 3, 5 and 6.", "known_error": "These weren't checked against measurements, and defect levels in a quenched cell's gap can inflate them. In 99 chalcogenide cells the electronic constant was a median 6% above that of a method in VASP, and the static one 9%. In cell 5, the program warned that the k-points may be too few for this response.", "electronic_dielectric_constant": 6.93, "static_dielectric_constant": 8.44, "mean_born_charges_e": {"Se": -0.15, "Si": 2.41}}, "run_times": ["r²SCAN+rVV10 relaxation, perturbation theory with a field and Allen–Feldman sums in our DFT code, 5 runs (100 atoms): 775 to 1,471 s each on 16 vCPUs (AMD EPYC).", "r²SCAN+rVV10 relaxation, perturbation theory and Allen–Feldman sums in our DFT code (100 atoms): 1,250 s on 16 vCPUs (AMD EPYC)."]}